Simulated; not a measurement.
{"formula": "Li2EuSiO4", "space_group": "P3_121", "property": "magnetic ordering temperature, exchange couplings and magnons", "method": {"name": "r²SCAN+U (U = 5.4 eV on Eu) linear response, with a classical Monte Carlo", "program": "The DFT code and UppASD 6.0.2", "known_error": "It gave 0.5 to 2.9 times the measured one, and came within a quarter for none."}, "notes": ["The spins are turned slightly, with all the electrons free to relax, and the energy is mapped on E = −Σ J e·e over pairs of unit vectors, so a positive J favours parallel spins.", "The magnons are from linear spin-wave theory without anisotropy.", "The Curie–Weiss temperature is much rougher than an ordering temperature, and can have the wrong sign where couplings compete.", "A coupling's neighbours are the number of such pairs that an atom of its first site has, on average.", "With the same couplings, quantum spins S would have mean-field and Curie–Weiss temperatures (S + 1)/S times as large as these classical ones.", "The model leaves out the spins' dipolar energy, which matters where they order at a few kelvin.", "With a U the couplings and magnons may still be too strong. Classical spins order too low, which can hide that in the temperature.", "The remaining notes are on the crystal's structure and ground state.", "r²SCAN can make the volume of a compound of divalent Eu 5% too small.", "r²SCAN puts europium's filled 4f states too high, so the real gap may be much wider than r²SCAN's.", "r²SCAN can choose the wrong magnetic order, or give one to a crystal that really has none."], "values": {"curie_temperature_K": 2.3, "mean_field_temperature_K": 3.1, "curie_weiss_temperature_K": 3.1, "model_keeps_the_order": true, "magnon_bandwidth_meV": 0.37, "spin_wave_stiffness_meV_Å2": 0.86, "exchange_stiffness_pJ_per_m": 0.03, "mean_spins_with_what_they_induce_μB": {"Eu": 7.0}, "chief_couplings": [{"pair": "Eu–Eu", "distance_Å": 4.89, "neighbours": 4, "J_meV": 0.1}, {"pair": "Eu–Eu", "distance_Å": 5.01, "neighbours": 4, "J_meV": 0.12}, {"pair": "Eu–Eu", "distance_Å": 5.01, "neighbours": 2, "J_meV": -0.01}, {"pair": "Eu–Eu", "distance_Å": 5.5, "neighbours": 2, "J_meV": 0.01}, {"pair": "Eu–Eu", "distance_Å": 7.44, "neighbours": 4, "J_meV": -0.01}]}, "structure": {"cell": {"a": 5.005, "c": 12.415}, "sites": [["Li", "6c", 0.0721, 0.4071, 0.4208], ["Eu", "3a", 0.4186, 0, "1/3"], ["Si", "3b", 0.2786, 0, "5/6"], ["O", "6c", 0.035, 0.4869, 0.0601], ["O", "6c", 0.0674, 0.7596, 0.4965]], "relaxed_in": "r²SCAN", "starting_structure": "a calculated one from the Materials Project"}, "ground_state": {"method": "r²SCAN", "program": "dft", "energy_above_hull_meV_per_atom": 0, "magnetic_order": "ferromagnetic"}, "notes_on_the_results": {"notes": ["Europium's couplings are weak, so they can be sensitive to the PAW data, to the U, and to the orbitals on which that acts, which here are orthogonalised pseudo-atomic ones.", "In this calculation it is an insulator.", "All of one atom's couplings add up to: Eu +0.80 meV. The model fades them out between 7 and 14 Å, and each sum is of the faded ones, though the chief couplings are given whole.", "In the model this order is stable against every small turn, so no spiral, canting or other order lies lower.", "The response is on a k-mesh of 72 points, with a smearing of 0.05 eV."]}, "run_times": {"this_property": ["r²SCAN+U single point (24 atoms, 81 k-points, spin-polarised, light settings): 32 s on 4 vCPUs (AMD EPYC).", "r²SCAN+U single point with exchange couplings (24 atoms, 72 k-points, spin-polarised): 4.4 min on 8 vCPUs (Intel Xeon).", "UppASD, classical Heisenberg Monte Carlo temperature scan with the model's ground state and spin waves (3 spins and 207 couplings per cell, supercells of some thousands of spins): 83 s on 2 vCPUs (AMD EPYC).", "Together these used 40 vCPU-minutes."]}}